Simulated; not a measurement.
{"material": "amorphous Al₀.₅Mg₀.₅O₁.₀₇N₀.₁₂ on 4H-SiC", "family": "amorphous insulators on GaN and silicon carbide", "design": {"channel": "4H-SiC", "host": "Al", "guest": "Mg", "share": 0.5, "nitrogen": 0.1}, "what": "one periodic stack of amorphous Al₀.₅Mg₀.₅O₁.₀₇N₀.₁₂ and 4H-SiC(0001), with two interfaces", "formula": "Al28Mg28C120H24N8O70Si120", "method": "Quenched from the melt with the learned potential PET-MAD, and partly relaxed in r²SCAN with the channel's inner planes held. The barriers use this stack's line-up, HSE06 edges for the channel, and dielectric-dependent PBE0 edges for the vibrating glass. The channel is two mirrored halves, whose backs are capped with hydrogen and face each other across a gap.", "check_against_measurements": {"summary": "Barriers for holes were compared with 18 photoemission values from three groups, mostly of simple oxides on GaN. A change of insulator within one group's values was 0.63 eV off, against 1.03 eV for predicting no change, but among the metal oxides alone it was hardly better than predicting no change. Barriers for electrons failed the same check (1.6 eV off, no better than no change), and oxynitrides, the interface's own dipole and the other properties are unchecked.", "properties": {"barrier for holes": {"bar": "missed, with an error in a change of 0.63 eV, where 0.5 was allowed and predicting no change gives 1.03", "least_change_taken_as_resolved": "0.65 eV"}}, "failed": {"barrier for electrons": "an error in a change of 1.63 eV, against a bar of 0.50 and 1.60 for predicting no change"}}, "known_limit": "Against 12 measured cases on GaN and SiC, ten of this method's conduction edges were within about 0.8 eV, as often high as low. MgO's was about 3 eV too low, and that of an oxide of Al and Ti 1.5 eV too high. So a change in the barrier for electrons between insulators was no better than predicting none.", "caveats": ["By our own rule, a cell is partly crystallised if its cations' strongest Bragg peak is over half a perfect crystal's. Glassy ones have 0.15 to 0.4 of it, and some lie between.", "The hybrid's gaps of these glasses can miss those of real films by about 2 eV either way. Silica's is 9.9 eV against a measured 8.9 (Afanas'ev and Stesmans, 2000), and MgO's barriers on GaN are 2.3 eV for holes and 0.1 for electrons, against a measured 1.2 and 2.8 (Supardan and colleagues, 2019)."], "why_null": "On GaN, this method put the conduction edge about 3 eV too low for MgO, and 1.5 eV too high for an oxide of Al and Ti, so it gives no barrier for electrons for insulators like those.", "against_photoemission": "This very pair wasn't compared. In the check's Al₂O₃ on 4H-SiC, the insulator's conduction edge over the channel's valence edge is 0.82 eV below one group's measured value, and the barrier for holes is 0.71 eV above one group's measured value. In the check's Al₂Hf₂O₇ on 4H-SiC, the insulator's conduction edge over the channel's valence edge is 0.24 eV below one group's measured value, and the barrier for holes is 1.01 eV above one group's measured value. Nitrogen moves the valence edge, and this design may miss by another amount.", "quench_ps": 13.8, "partly_crystallised": false, "strongest_bragg_peak_of_the_cations": 0.248, "barriers_ev": {"electrons": null, "holes": 1.794}, "r2scan_gap_at_one_k_point_ev": 2.365, "largest_force_left_ev_angstrom": 0.054, "structure_from_learned_potential": {"lattice_angstrom": [[9.228, 5.328, 0.0], [-9.228, 5.328, 0.0], [0.0, 0.0, 45.353]], "sites_fractional": [["Si", 0.9975, 0.4986, 0.6046], ["Si", 0.1614, 0.8356, 0.6045], ["Si", 0.0004, 0.0036, 0.6031], ["Si", 0.1658, 0.3373, 0.6041], ["Si", 0.3341, 0.6725, 0.6053], ["Si", 0.3308, 0.1708, 0.6068], ["Si", 0.4997, 0.5046, 0.6057], ["Si", 0.6713, 0.8443, 0.6042], ["Si", 0.4958, 0.9982, 0.6051], ["Si", 0.6648, 0.3352, 0.6049], ["Si", 0.833, 0.671, 0.6046], ["Si", 0.8349, 0.1703, 0.6029], ["C", 0.1647, 0.6682, 0.5915], ["C", 0.3309, 0.0026, 0.5917], ["C", 0.1667, 0.1707, 0.5908], ["C", 0.3332, 0.5042, 0.5912], ["C", 0.5004, 0.8357, 0.5907], ["C", 0.4984, 0.3362, 0.5916], ["C", 0.667, 0.672, 0.5914], ["C", 0.8355, 0.0051, 0.5893], ["C", 0.6641, 0.167, 0.5912], ["C", 0.8329, 0.503, 0.5912], ["C", 0.9976, 0.8358, 0.5899], ["C", 0.9999, 0.3368, 0.5897], ["Si", 0.1662, 0.6667, 0.5491], ["Si", 0.333, 0.0008, 0.5494], ["Si", 0.1671, 0.1675, 0.5489], ["Si", 0.3335, 0.5009, 0.5492], ["Si", 0.4999, 0.8335, 0.5489], ["Si", 0.4993, 0.3336, 0.5495], ["Si", 0.6665, 0.6674, 0.5492], ["Si", 0.8336, 0.0006, 0.5481], ["Si", 0.6657, 0.1664, 0.5491], ["Si", 0.8333, 0.5006, 0.549], ["Si", 0.9995, 0.8336, 0.5485], ["Si", 0.0002, 0.3341, 0.5484], ["C", 0.1667, 0.5, 0.535], ["C", 0.3333, 0.8333, 0.535], ["C", 0.1667, 1.0, 0.535], ["C", 0.3333, 0.3333, 0.535], ["C", 0.5, 0.6667, 0.535], ["C", 0.5, 0.1667, 0.535], ["C", 0.6667, 0.5, 0.535], ["C", 0.8333, 0.8333, 0.535], ["C", 0.6667, 1.0, 0.535], ["C", 0.8333, 0.3333, 0.535], ["C", 0.0, 0.6667, 0.535], ["C", 0.0, 0.1667, 0.535], ["Si", 0.1667, 0.5, 0.4932], ["Si", 0.3333, 0.8333, 0.4932], ["Si", 0.1667, 1.0, 0.4932], ["Si", 0.3333, 0.3333, 0.4932], ["Si", 0.5, 0.6667, 0.4932], ["Si", 0.5, 0.1667, 0.4932], ["Si", 0.6667, 0.5, 0.4932], ["Si", 0.8333, 0.8333, 0.4932], ["Si", 0.6667, 1.0, 0.4932], ["Si", 0.8333, 0.3333, 0.4932], ["Si", 0.0, 0.6667, 0.4932], ["Si", 0.0, 0.1667, 0.4932], ["C", 0.1667, 0.6667, 0.4793], ["C", 0.3333, 0.0, 0.4793], ["C", 0.1667, 0.1667, 0.4793], ["C", 0.3333, 0.5, 0.4793], ["C", 0.5, 0.8333, 0.4793], ["C", 0.5, 0.3333, 0.4793], ["C", 0.6667, 0.6667, 0.4793], ["C", 0.8333, 0.0, 0.4793], ["C", 0.6667, 0.1667, 0.4793], ["C", 0.8333, 0.5, 0.4793], ["C", 0.0, 0.8333, 0.4793], ["C", 0.0, 0.3333, 0.4793], ["Si", 0.1667, 0.6667, 0.4377], ["Si", 0.3333, 0.0, 0.4377], ["Si", 0.1667, 0.1667, 0.4377], ["Si", 0.3333, 0.5, 0.4377], ["Si", 0.5, 0.8333, 0.4377], ["Si", 0.5, 0.3333, 0.4377], ["Si", 0.6667, 0.6667, 0.4377], ["Si", 0.8333, 0.0, 0.4377], ["Si", 0.6667, 0.1667, 0.4377], ["Si", 0.8333, 0.5, 0.4377], ["Si", 0.0, 0.8333, 0.4377], ["Si", 0.0, 0.3333, 0.4377], ["C", 1.0, 0.5, 0.4239], ["C", 0.1667, 0.8333, 0.4239], ["C", 0.0, 0.0, 0.4239], ["C", 0.1667, 0.3333, 0.4239], ["C", 0.3333, 0.6667, 0.4239], ["C", 0.3333, 0.1667, 0.4239], ["C", 0.5, 0.5, 0.4239], ["C", 0.6667, 0.8333, 0.4239], ["C", 0.5, 1.0, 0.4239], ["C", 0.6667, 0.3333, 0.4239], ["C", 0.8333, 0.6667, 0.4239], ["C", 0.8333, 0.1667, 0.4239], ["Si", 1.0, 0.5, 0.3822], ["Si", 0.1667, 0.8333, 0.3822], ["Si", 0.0, 0.0, 0.3822], ["Si", 0.1667, 0.3333, 0.3822], ["Si", 0.3333, 0.6667, 0.3822], ["Si", 0.3333, 0.1667, 0.3822], ["Si", 0.5, 0.5, 0.3822], ["Si", 0.6667, 0.8333, 0.3822], ["Si", 0.5, 1.0, 0.3822], ["Si", 0.6667, 0.3333, 0.3822], ["Si", 0.8333, 0.6667, 0.3822], ["Si", 0.8333, 0.1667, 0.3822], ["C", 0.1667, 0.6667, 0.3683], ["C", 0.3333, 0.0, 0.3683], ["C", 0.1667, 0.1667, 0.3683], ["C", 0.3333, 0.5, 0.3683], ["C", 0.5, 0.8333, 0.3683], ["C", 0.5, 0.3333, 0.3683], ["C", 0.6667, 0.6667, 0.3683], ["C", 0.8333, 0.0, 0.3683], ["C", 0.6667, 0.1667, 0.3683], ["C", 0.8333, 0.5, 0.3683], ["C", 0.0, 0.8333, 0.3683], ["C", 0.0, 0.3333, 0.3683], ["H", 0.1667, 0.6667, 0.3447], ["H", 0.3333, 0.0, 0.3447], ["H", 0.1667, 0.1667, 0.3447], ["H", 0.3333, 0.5, 0.3447], ["H", 0.5, 0.8333, 0.3447], ["H", 0.5, 0.3333, 0.3447], ["H", 0.6667, 0.6667, 0.3447], ["H", 0.8333, 0.0, 0.3447], ["H", 0.6667, 0.1667, 0.3447], ["H", 0.8333, 0.5, 0.3447], ["H", 0.0, 0.8333, 0.3447], ["H", 0.0, 0.3333, 0.3447], ["Si", 0.0046, 0.5017, 0.0018], ["Si", 0.1705, 0.8356, 0.0015], ["Si", 0.001, 0.9946, 0.9978], ["Si", 0.1698, 0.3345, 0.0003], ["Si", 0.3344, 0.6668, 0.0001], ["Si", 0.3367, 0.1746, 0.9982], ["Si", 0.5041, 0.5022, 0.9998], ["Si", 0.6698, 0.834, 0.0001], ["Si", 0.5048, 0.0048, 0.9993], ["Si", 0.6679, 0.3318, 0.9997], ["Si", 0.8334, 0.6662, 0.0031], ["Si", 0.8348, 0.1649, 0.0004], ["C", 0.1704, 0.6684, 0.0146], ["C", 0.3382, 0.0047, 0.0128], ["C", 0.1659, 0.1664, 0.013], ["C", 0.3351, 0.501, 0.0137], ["C", 0.5016, 0.8354, 0.0125], ["C", 0.5045, 0.3362, 0.0139], ["C", 0.6681, 0.6686, 0.0148], ["C", 0.8358, 0.9995, 0.0134], ["C", 0.6691, 0.1667, 0.0138], ["C", 0.835, 0.4989, 0.0139], ["C", 0.002, 0.832, 0.0147], ["C", 0.002, 0.3327, 0.0137], ["Si", 0.1675, 0.667, 0.0561], ["Si", 0.3346, 0.0016, 0.0551], ["Si", 0.1664, 0.1666, 0.0549], ["Si", 0.3335, 0.4998, 0.0555], ["Si", 0.5002, 0.8339, 0.0552], ["Si", 0.5006, 0.3337, 0.0553], ["Si", 0.6666, 0.667, 0.0561], ["Si", 0.8341, 0.9999, 0.0552], ["Si", 0.6665, 0.1663, 0.0556], ["Si", 0.8332, 0.4994, 0.0559], ["Si", 0.0005, 0.8338, 0.056], ["Si", 0.0005, 0.3327, 0.0557], ["C", 0.1667, 0.5, 0.0693], ["C", 0.3333, 0.8333, 0.0693], ["C", 0.1667, 1.0, 0.0693], ["C", 0.3333, 0.3333, 0.0693], ["C", 0.5, 0.6667, 0.0693], ["C", 0.5, 0.1667, 0.0693], ["C", 0.6667, 0.5, 0.0693], ["C", 0.8333, 0.8333, 0.0693], ["C", 0.6667, 1.0, 0.0693], ["C", 0.8333, 0.3333, 0.0693], ["C", 0.0, 0.6667, 0.0693], ["C", 0.0, 0.1667, 0.0693], ["Si", 0.1667, 0.5, 0.111], ["Si", 0.3333, 0.8333, 0.111], ["Si", 0.1667, 1.0, 0.111], ["Si", 0.3333, 0.3333, 0.111], ["Si", 0.5, 0.6667, 0.111], ["Si", 0.5, 0.1667, 0.111], ["Si", 0.6667, 0.5, 0.111], ["Si", 0.8333, 0.8333, 0.111], ["Si", 0.6667, 1.0, 0.111], ["Si", 0.8333, 0.3333, 0.111], ["Si", 0.0, 0.6667, 0.111], ["Si", 0.0, 0.1667, 0.111], ["C", 0.1667, 0.6667, 0.1249], ["C", 0.3333, 0.0, 0.1249], ["C", 0.1667, 0.1667, 0.1249], ["C", 0.3333, 0.5, 0.1249], ["C", 0.5, 0.8333, 0.1249], ["C", 0.5, 0.3333, 0.1249], ["C", 0.6667, 0.6667, 0.1249], ["C", 0.8333, 0.0, 0.1249], ["C", 0.6667, 0.1667, 0.1249], ["C", 0.8333, 0.5, 0.1249], ["C", 0.0, 0.8333, 0.1249], ["C", 0.0, 0.3333, 0.1249], ["Si", 0.1667, 0.6667, 0.1666], ["Si", 0.3333, 0.0, 0.1666], ["Si", 0.1667, 0.1667, 0.1666], ["Si", 0.3333, 0.5, 0.1666], ["Si", 0.5, 0.8333, 0.1666], ["Si", 0.5, 0.3333, 0.1666], ["Si", 0.6667, 0.6667, 0.1666], ["Si", 0.8333, 0.0, 0.1666], ["Si", 0.6667, 0.1667, 0.1666], ["Si", 0.8333, 0.5, 0.1666], ["Si", 0.0, 0.8333, 0.1666], ["Si", 0.0, 0.3333, 0.1666], ["C", 1.0, 0.5, 0.1803], ["C", 0.1667, 0.8333, 0.1803], ["C", 0.0, 0.0, 0.1803], ["C", 0.1667, 0.3333, 0.1803], ["C", 0.3333, 0.6667, 0.1803], ["C", 0.3333, 0.1667, 0.1803], ["C", 0.5, 0.5, 0.1803], ["C", 0.6667, 0.8333, 0.1803], ["C", 0.5, 1.0, 0.1803], ["C", 0.6667, 0.3333, 0.1803], ["C", 0.8333, 0.6667, 0.1803], ["C", 0.8333, 0.1667, 0.1803], ["Si", 1.0, 0.5, 0.2221], ["Si", 0.1667, 0.8333, 0.2221], ["Si", 0.0, 0.0, 0.2221], ["Si", 0.1667, 0.3333, 0.2221], ["Si", 0.3333, 0.6667, 0.2221], ["Si", 0.3333, 0.1667, 0.2221], ["Si", 0.5, 0.5, 0.2221], ["Si", 0.6667, 0.8333, 0.2221], ["Si", 0.5, 1.0, 0.2221], ["Si", 0.6667, 0.3333, 0.2221], ["Si", 0.8333, 0.6667, 0.2221], ["Si", 0.8333, 0.1667, 0.2221], ["C", 0.1667, 0.6667, 0.236], ["C", 0.3333, 0.0, 0.236], ["C", 0.1667, 0.1667, 0.236], ["C", 0.3333, 0.5, 0.236], ["C", 0.5, 0.8333, 0.236], ["C", 0.5, 0.3333, 0.236], ["C", 0.6667, 0.6667, 0.236], ["C", 0.8333, 0.0, 0.236], ["C", 0.6667, 0.1667, 0.236], ["C", 0.8333, 0.5, 0.236], ["C", 0.0, 0.8333, 0.236], ["C", 0.0, 0.3333, 0.236], ["H", 0.1667, 0.6667, 0.2596], ["H", 0.3333, 0.0, 0.2596], ["H", 0.1667, 0.1667, 0.2596], ["H", 0.3333, 0.5, 0.2596], ["H", 0.5, 0.8333, 0.2596], ["H", 0.5, 0.3333, 0.2596], ["H", 0.6667, 0.6667, 0.2596], ["H", 0.8333, 0.0, 0.2596], ["H", 0.6667, 0.1667, 0.2596], ["H", 0.8333, 0.5, 0.2596], ["H", 0.0, 0.8333, 0.2596], ["H", 0.0, 0.3333, 0.2596], ["Mg", 0.1561, 0.6751, 0.6634], ["N", 0.3412, 0.1909, 0.9616], ["Mg", 0.5023, 0.8286, 0.9413], ["O", 0.6663, 0.4249, 0.8126], ["Mg", 0.1779, 0.3568, 0.8831], ["Al", 0.0203, 0.3362, 0.6636], ["O", 0.6653, 0.5994, 0.7082], ["O", 0.8553, 0.1732, 0.639], ["O", 0.272, 0.6586, 0.7975], ["Mg", 0.9818, 0.0319, 0.8714], ["Mg", 0.9074, 0.5447, 0.7245], ["O", 0.6922, 0.6661, 0.9097], ["O", 0.7622, 0.4496, 0.7572], ["Mg", 0.4483, 0.0058, 0.7188], ["O", 0.9936, 0.9948, 0.6398], ["O", 0.5015, 0.5195, 0.6415], ["Mg", 0.2459, 0.1034, 0.8236], ["N", 0.3712, 0.5824, 0.7383], ["O", 0.5636, 0.547, 0.8508], ["Al", 0.358, 0.1275, 0.7619], ["O", 0.9846, 0.2081, 0.8159], ["Al", 0.1666, 0.5118, 0.9458], ["O", 0.9919, 0.6943, 0.6893], ["Al", 0.3658, 0.3529, 0.9448], ["O", 0.7755, 0.1229, 0.7523], ["Mg", 0.2958, 0.7192, 0.8429], ["N", 0.7805, 0.9093, 0.7955], ["O", 0.9397, 0.1763, 0.6871], ["Mg", 0.1469, 0.8324, 0.89], ["O", 0.3556, 0.3742, 0.9066], ["O", 0.6882, 0.3249, 0.9636], ["O", 0.5176, 0.0144, 0.9611], ["Mg", 0.5965, 0.3411, 0.7221], ["O", 0.3238, 0.6637, 0.963], ["Mg", 0.1077, 0.503, 0.7738], ["O", 0.9416, 0.4489, 0.7999], ["O", 0.9265, 0.3361, 0.8626], ["O", 0.1083, 0.6855, 0.8592], ["O", 0.5138, 0.2475, 0.8603], ["O", 0.7821, 0.3659, 0.6996], ["O", 0.4532, 0.1808, 0.695], ["O", 0.1621, 0.3474, 0.6404], ["O", 0.4903, 0.9858, 0.6412], ["Al", 0.5439, 0.6683, 0.7181], ["Al", 0.8478, 0.2102, 0.8918], ["N", 0.9004, 0.709, 0.8057], ["Mg", 0.7006, 0.2329, 0.7724], ["Al", 0.8593, 0.0225, 0.661], ["O", 0.1753, 0.3499, 0.9619], ["O", 0.8348, 0.6755, 0.6417], ["Al", 0.0047, 0.8162, 0.9481], ["Mg", 0.8275, 0.4975, 0.6635], ["Mg", 0.7097, 0.7102, 0.8135], ["Al", 0.6374, 0.4264, 0.8512], ["Mg", 0.5819, 0.1667, 0.6659], ["O", 0.2897, 0.324, 0.6973], ["Al", 0.4017, 0.5041, 0.8298], ["Mg", 0.9952, 0.1446, 0.9434], ["O", 0.6709, 0.0734, 0.9074], ["Al", 0.035, 0.7681, 0.8346], ["O", 0.3227, 0.1748, 0.6423], ["Al", 0.2933, 0.1672, 0.6808], ["O", 0.1816, 0.1574, 0.861], ["O", 0.8276, 0.6645, 0.9656], ["O", 0.7232, 0.1665, 0.816], ["O", 0.2083, 0.8958, 0.8207], ["Al", 0.8193, 0.7782, 0.7173], ["Al", 0.5966, 0.9323, 0.8787], ["Mg", 0.9665, 0.8884, 0.7786], ["Al", 0.4652, 0.8517, 0.6712], ["O", 0.9917, 0.4833, 0.6422], ["O", 0.3034, 0.3356, 0.8123], ["Al", 0.1327, 0.2387, 0.792], ["O", 0.4209, 0.1497, 0.7994], ["O", 0.1513, 0.4943, 0.6873], ["Mg", 0.3315, 0.4942, 0.6656], ["Al", 0.0081, 0.8526, 0.6638], ["O", 0.7791, 0.0111, 0.8602], ["Al", 0.8297, 0.5278, 0.7921], ["O", 0.8335, 0.3327, 0.9175], ["O", 0.604, 0.0173, 0.6919], ["O", 0.8528, 0.8669, 0.6833], ["O", 0.333, 0.6862, 0.6417], ["O", 0.0184, 0.506, 0.9656], ["Mg", 0.8575, 0.4987, 0.9415], ["Al", 0.7038, 0.1867, 0.9414], ["Mg", 0.9876, 0.5173, 0.8857], ["O", 0.3914, 0.308, 0.7523], ["Mg", 0.6637, 0.6897, 0.6614], ["Mg", 0.2968, 0.8553, 0.7842], ["O", 0.6726, 0.3376, 0.6407], ["Al", 0.6697, 0.6667, 0.9477], ["N", 0.3009, 0.8055, 0.6982], ["O", 0.9615, 0.8345, 0.8658], ["N", 0.9918, 0.9722, 0.9607], ["O", 0.6932, 0.8716, 0.6405], ["O", 0.6937, 0.8182, 0.7363], ["O", 0.4783, 0.9163, 0.8504], ["Mg", 0.7859, 0.1742, 0.7109], ["Al", 0.7991, 0.0449, 0.8205], ["Mg", 0.3455, 0.19, 0.8859], ["O", 0.1391, 0.0815, 0.785], ["O", 0.9877, 0.1734, 0.9018], ["O", 0.2626, 0.9463, 0.7479], ["O", 0.9668, 0.8043, 0.7384], ["N", 0.51, 0.513, 0.9624], ["O", 0.1682, 0.8396, 0.9652], ["Al", 0.2404, 0.6275, 0.7161], ["O", 0.1031, 0.6131, 0.7407], ["Al", 0.14, 0.8443, 0.716], ["O", 0.1437, 0.3426, 0.7614], ["Mg", 0.5199, 0.1054, 0.8327], ["Mg", 0.4872, 0.37, 0.7908], ["Al", 0.6936, 0.9423, 0.7633], ["Mg", 0.4876, 0.5896, 0.8891], ["Mg", 0.3321, 0.0178, 0.945], ["O", 0.5008, 0.866, 0.7697], ["O", 0.1431, 0.4943, 0.9089], ["O", 0.7977, 0.5219, 0.8711], ["O", 0.135, 0.8241, 0.6402], ["Al", 0.8439, 0.6826, 0.8901], ["O", 0.659, 0.817, 0.9635], ["O", 0.3133, 0.5435, 0.8569], ["Al", 0.2849, 0.3753, 0.7347], ["O", 0.15, 0.9838, 0.6904], ["O", 0.5126, 0.7789, 0.9012], ["O", 0.8314, 0.1602, 0.9638], ["Al", 0.42, 0.6768, 0.7754], ["O", 0.2969, 0.0073, 0.9045], ["O", 0.5049, 0.6025, 0.7979], ["N", 0.9775, 0.6952, 0.9171], ["O", 0.5015, 0.7062, 0.6835], ["Al", 0.9028, 0.3145, 0.8251], ["O", 0.5325, 0.1646, 0.748]]}, "structure_after_r2scan": {"lattice_angstrom": [[9.228, 5.328, 0.0], [-9.228, 5.328, 0.0], [0.0, 0.0, 45.353]], "sites_fractional": [["Si", 0.9972, 0.496, 0.6043], ["Si", 0.1611, 0.8327, 0.6041], ["Si", 0.9999, 0.0009, 0.6029], ["Si", 0.1652, 0.3346, 0.6038], ["Si", 0.3338, 0.6701, 0.6049], ["Si", 0.3304, 0.168, 0.6065], ["Si", 0.4989, 0.5017, 0.6053], ["Si", 0.6703, 0.8412, 0.6039], ["Si", 0.4954, 0.9956, 0.605], ["Si", 0.6643, 0.3326, 0.6049], ["Si", 0.8326, 0.6683, 0.6042], ["Si", 0.8346, 0.1677, 0.6028], ["C", 0.1644, 0.6659, 0.5912], ["C", 0.3306, 0.0003, 0.5916], ["C", 0.1662, 0.1683, 0.5907], ["C", 0.3325, 0.5018, 0.591], ["C", 0.5001, 0.8336, 0.5905], ["C", 0.4981, 0.3338, 0.5914], ["C", 0.6665, 0.6695, 0.5912], ["C", 0.8349, 0.0025, 0.5892], ["C", 0.664, 0.1649, 0.5912], ["C", 0.8324, 0.5005, 0.5911], ["C", 0.9975, 0.8336, 0.5896], ["C", 0.9994, 0.3343, 0.5895], ["Si", 0.1662, 0.6662, 0.5491], ["Si", 0.3329, 0.0004, 0.5495], ["Si", 0.1669, 0.1671, 0.549], ["Si", 0.3333, 0.5004, 0.5491], ["Si", 0.5, 0.8331, 0.5489], ["Si", 0.4993, 0.3331, 0.5495], ["Si", 0.6666, 0.6671, 0.5492], ["Si", 0.8335, 0.0003, 0.5482], ["Si", 0.6657, 0.166, 0.5492], ["Si", 0.8332, 0.5001, 0.5491], ["Si", 0.9994, 0.8332, 0.5485], ["Si", 0.0, 0.3337, 0.5484], ["C", 0.1667, 0.5, 0.535], ["C", 0.3333, 0.8333, 0.535], ["C", 0.1667, 1.0, 0.535], ["C", 0.3333, 0.3333, 0.535], ["C", 0.5, 0.6667, 0.535], ["C", 0.5, 0.1667, 0.535], ["C", 0.6667, 0.5, 0.535], ["C", 0.8333, 0.8333, 0.535], ["C", 0.6667, 1.0, 0.535], ["C", 0.8333, 0.3333, 0.535], ["C", 0.0, 0.6667, 0.535], ["C", 0.0, 0.1667, 0.535], ["Si", 0.1667, 0.5, 0.4932], ["Si", 0.3333, 0.8333, 0.4932], ["Si", 0.1667, 1.0, 0.4932], ["Si", 0.3333, 0.3333, 0.4932], ["Si", 0.5, 0.6667, 0.4932], ["Si", 0.5, 0.1667, 0.4932], ["Si", 0.6667, 0.5, 0.4932], ["Si", 0.8333, 0.8333, 0.4932], ["Si", 0.6667, 1.0, 0.4932], ["Si", 0.8333, 0.3333, 0.4932], ["Si", 0.0, 0.6667, 0.4932], ["Si", 0.0, 0.1667, 0.4932], ["C", 0.1667, 0.6667, 0.4793], ["C", 0.3333, 0.0, 0.4793], ["C", 0.1667, 0.1667, 0.4793], ["C", 0.3333, 0.5, 0.4793], ["C", 0.5, 0.8333, 0.4793], ["C", 0.5, 0.3333, 0.4793], ["C", 0.6667, 0.6667, 0.4793], ["C", 0.8333, 0.0, 0.4793], ["C", 0.6667, 0.1667, 0.4793], ["C", 0.8333, 0.5, 0.4793], ["C", 0.0, 0.8333, 0.4793], ["C", 0.0, 0.3333, 0.4793], ["Si", 0.1667, 0.6667, 0.4377], ["Si", 0.3333, 0.0, 0.4377], ["Si", 0.1667, 0.1667, 0.4377], ["Si", 0.3333, 0.5, 0.4377], ["Si", 0.5, 0.8333, 0.4377], ["Si", 0.5, 0.3333, 0.4377], ["Si", 0.6667, 0.6667, 0.4377], ["Si", 0.8333, 0.0, 0.4377], ["Si", 0.6667, 0.1667, 0.4377], ["Si", 0.8333, 0.5, 0.4377], ["Si", 0.0, 0.8333, 0.4377], ["Si", 0.0, 0.3333, 0.4377], ["C", 1.0, 0.5, 0.4239], ["C", 0.1667, 0.8333, 0.4239], ["C", 0.0, 0.0, 0.4239], ["C", 0.1667, 0.3333, 0.4239], ["C", 0.3333, 0.6667, 0.4239], ["C", 0.3333, 0.1667, 0.4239], ["C", 0.5, 0.5, 0.4239], ["C", 0.6667, 0.8333, 0.4239], ["C", 0.5, 1.0, 0.4239], ["C", 0.6667, 0.3333, 0.4239], ["C", 0.8333, 0.6667, 0.4239], ["C", 0.8333, 0.1667, 0.4239], ["Si", 1.0, 0.5, 0.3822], ["Si", 0.1667, 0.8333, 0.3822], ["Si", 0.0, 0.0, 0.3822], ["Si", 0.1667, 0.3333, 0.3822], ["Si", 0.3333, 0.6667, 0.3822], ["Si", 0.3333, 0.1667, 0.3822], ["Si", 0.5, 0.5, 0.3822], ["Si", 0.6667, 0.8333, 0.3822], ["Si", 0.5, 1.0, 0.3822], ["Si", 0.6667, 0.3333, 0.3822], ["Si", 0.8333, 0.6667, 0.3822], ["Si", 0.8333, 0.1667, 0.3822], ["C", 0.1667, 0.6667, 0.3683], ["C", 0.3333, 0.0, 0.3683], ["C", 0.1667, 0.1667, 0.3683], ["C", 0.3333, 0.5, 0.3683], ["C", 0.5, 0.8333, 0.3683], ["C", 0.5, 0.3333, 0.3683], ["C", 0.6667, 0.6667, 0.3683], ["C", 0.8333, 0.0, 0.3683], ["C", 0.6667, 0.1667, 0.3683], ["C", 0.8333, 0.5, 0.3683], ["C", 0.0, 0.8333, 0.3683], ["C", 0.0, 0.3333, 0.3683], ["H", 0.1667, 0.6667, 0.3447], ["H", 0.3333, 0.0, 0.3447], ["H", 0.1667, 0.1667, 0.3447], ["H", 0.3333, 0.5, 0.3447], ["H", 0.5, 0.8333, 0.3447], ["H", 0.5, 0.3333, 0.3447], ["H", 0.6667, 0.6667, 0.3447], ["H", 0.8333, 0.0, 0.3447], ["H", 0.6667, 0.1667, 0.3447], ["H", 0.8333, 0.5, 0.3447], ["H", 0.0, 0.8333, 0.3447], ["H", 0.0, 0.3333, 0.3447], ["Si", 0.0029, 0.4997, 0.0016], ["Si", 0.1685, 0.8327, 0.0012], ["Si", 0.9992, 0.9917, 0.9971], ["Si", 0.1682, 0.3327, 0.0002], ["Si", 0.3326, 0.6649, 0.9999], ["Si", 0.3349, 0.1722, 0.9977], ["Si", 0.5018, 0.4996, 0.9992], ["Si", 0.6683, 0.8316, 0.9997], ["Si", 0.5033, 0.0022, 0.9992], ["Si", 0.6666, 0.3294, 0.9994], ["Si", 0.8317, 0.6639, 0.0028], ["Si", 0.8332, 0.1629, 0.0002], ["C", 0.1689, 0.6665, 0.0146], ["C", 0.3363, 0.0021, 0.0126], ["C", 0.1645, 0.1644, 0.0127], ["C", 0.3337, 0.4993, 0.0136], ["C", 0.5005, 0.8331, 0.0124], ["C", 0.503, 0.3339, 0.0136], ["C", 0.6666, 0.6664, 0.0145], ["C", 0.8345, 0.9976, 0.0131], ["C", 0.6678, 0.1648, 0.0138], ["C", 0.8335, 0.497, 0.0137], ["C", 0.0005, 0.8298, 0.0145], ["C", 0.0005, 0.331, 0.0136], ["Si", 0.1672, 0.6667, 0.0559], ["Si", 0.3343, 0.0011, 0.0549], ["Si", 0.1659, 0.1661, 0.0547], ["Si", 0.3332, 0.4994, 0.0554], ["Si", 0.4999, 0.8335, 0.0551], ["Si", 0.5005, 0.3333, 0.055], ["Si", 0.6663, 0.6665, 0.0558], ["Si", 0.8339, 0.9995, 0.055], ["Si", 0.6662, 0.166, 0.0555], ["Si", 0.833, 0.4991, 0.0557], ["Si", 0.0002, 0.8333, 0.0557], ["Si", 0.0002, 0.3323, 0.0556], ["C", 0.1667, 0.5, 0.0693], ["C", 0.3333, 0.8333, 0.0693], ["C", 0.1667, 1.0, 0.0693], ["C", 0.3333, 0.3333, 0.0693], ["C", 0.5, 0.6667, 0.0693], ["C", 0.5, 0.1667, 0.0693], ["C", 0.6667, 0.5, 0.0693], ["C", 0.8333, 0.8333, 0.0693], ["C", 0.6667, 1.0, 0.0693], ["C", 0.8333, 0.3333, 0.0693], ["C", 0.0, 0.6667, 0.0693], ["C", 0.0, 0.1667, 0.0693], ["Si", 0.1667, 0.5, 0.111], ["Si", 0.3333, 0.8333, 0.111], ["Si", 0.1667, 1.0, 0.111], ["Si", 0.3333, 0.3333, 0.111], ["Si", 0.5, 0.6667, 0.111], ["Si", 0.5, 0.1667, 0.111], ["Si", 0.6667, 0.5, 0.111], ["Si", 0.8333, 0.8333, 0.111], ["Si", 0.6667, 1.0, 0.111], ["Si", 0.8333, 0.3333, 0.111], ["Si", 0.0, 0.6667, 0.111], ["Si", 0.0, 0.1667, 0.111], ["C", 0.1667, 0.6667, 0.1249], ["C", 0.3333, 0.0, 0.1249], ["C", 0.1667, 0.1667, 0.1249], ["C", 0.3333, 0.5, 0.1249], ["C", 0.5, 0.8333, 0.1249], ["C", 0.5, 0.3333, 0.1249], ["C", 0.6667, 0.6667, 0.1249], ["C", 0.8333, 0.0, 0.1249], ["C", 0.6667, 0.1667, 0.1249], ["C", 0.8333, 0.5, 0.1249], ["C", 0.0, 0.8333, 0.1249], ["C", 0.0, 0.3333, 0.1249], ["Si", 0.1667, 0.6667, 0.1666], ["Si", 0.3333, 0.0, 0.1666], ["Si", 0.1667, 0.1667, 0.1666], ["Si", 0.3333, 0.5, 0.1666], ["Si", 0.5, 0.8333, 0.1666], ["Si", 0.5, 0.3333, 0.1666], ["Si", 0.6667, 0.6667, 0.1666], ["Si", 0.8333, 0.0, 0.1666], ["Si", 0.6667, 0.1667, 0.1666], ["Si", 0.8333, 0.5, 0.1666], ["Si", 0.0, 0.8333, 0.1666], ["Si", 0.0, 0.3333, 0.1666], ["C", 1.0, 0.5, 0.1803], ["C", 0.1667, 0.8333, 0.1803], ["C", 0.0, 0.0, 0.1803], ["C", 0.1667, 0.3333, 0.1803], ["C", 0.3333, 0.6667, 0.1803], ["C", 0.3333, 0.1667, 0.1803], ["C", 0.5, 0.5, 0.1803], ["C", 0.6667, 0.8333, 0.1803], ["C", 0.5, 1.0, 0.1803], ["C", 0.6667, 0.3333, 0.1803], ["C", 0.8333, 0.6667, 0.1803], ["C", 0.8333, 0.1667, 0.1803], ["Si", 1.0, 0.5, 0.2221], ["Si", 0.1667, 0.8333, 0.2221], ["Si", 0.0, 0.0, 0.2221], ["Si", 0.1667, 0.3333, 0.2221], ["Si", 0.3333, 0.6667, 0.2221], ["Si", 0.3333, 0.1667, 0.2221], ["Si", 0.5, 0.5, 0.2221], ["Si", 0.6667, 0.8333, 0.2221], ["Si", 0.5, 1.0, 0.2221], ["Si", 0.6667, 0.3333, 0.2221], ["Si", 0.8333, 0.6667, 0.2221], ["Si", 0.8333, 0.1667, 0.2221], ["C", 0.1667, 0.6667, 0.236], ["C", 0.3333, 0.0, 0.236], ["C", 0.1667, 0.1667, 0.236], ["C", 0.3333, 0.5, 0.236], ["C", 0.5, 0.8333, 0.236], ["C", 0.5, 0.3333, 0.236], ["C", 0.6667, 0.6667, 0.236], ["C", 0.8333, 0.0, 0.236], ["C", 0.6667, 0.1667, 0.236], ["C", 0.8333, 0.5, 0.236], ["C", 0.0, 0.8333, 0.236], ["C", 0.0, 0.3333, 0.236], ["H", 0.1667, 0.6667, 0.2596], ["H", 0.3333, 0.0, 0.2596], ["H", 0.1667, 0.1667, 0.2596], ["H", 0.3333, 0.5, 0.2596], ["H", 0.5, 0.8333, 0.2596], ["H", 0.5, 0.3333, 0.2596], ["H", 0.6667, 0.6667, 0.2596], ["H", 0.8333, 0.0, 0.2596], ["H", 0.6667, 0.1667, 0.2596], ["H", 0.8333, 0.5, 0.2596], ["H", 0.0, 0.8333, 0.2596], ["H", 0.0, 0.3333, 0.2596], ["Mg", 0.1551, 0.6677, 0.6629], ["N", 0.3379, 0.1863, 0.961], ["Mg", 0.4999, 0.8255, 0.9412], ["O", 0.6579, 0.4087, 0.8121], ["Mg", 0.172, 0.3576, 0.884], ["Al", 0.0181, 0.3289, 0.6634], ["O", 0.6656, 0.591, 0.7068], ["O", 0.8559, 0.1691, 0.6388], ["O", 0.2658, 0.6396, 0.7969], ["Mg", 0.978, 0.0219, 0.8712], ["Mg", 0.9096, 0.538, 0.7244], ["O", 0.6867, 0.6568, 0.9093], ["O", 0.7612, 0.4397, 0.7561], ["Mg", 0.4501, 0.9926, 0.7187], ["O", 0.9909, 0.9888, 0.6395], ["O", 0.5005, 0.5153, 0.641], ["Mg", 0.2322, 0.0758, 0.8221], ["N", 0.3683, 0.5674, 0.7375], ["O", 0.5557, 0.5339, 0.8502], ["Al", 0.3677, 0.1177, 0.761], ["O", 0.9755, 0.1952, 0.8159], ["Al", 0.1645, 0.5094, 0.946], ["O", 0.991, 0.6857, 0.6886], ["Al", 0.3622, 0.348, 0.9442], ["O", 0.7729, 0.1076, 0.7523], ["Mg", 0.2885, 0.7111, 0.8421], ["N", 0.7674, 0.8936, 0.7963], ["O", 0.9394, 0.1686, 0.6867], ["Mg", 0.1409, 0.8237, 0.8893], ["O", 0.3479, 0.3652, 0.9059], ["O", 0.6864, 0.3213, 0.9632], ["O", 0.5157, 0.0105, 0.9612], ["Mg", 0.599, 0.3309, 0.722], ["O", 0.3213, 0.6615, 0.9629], ["Mg", 0.1013, 0.4839, 0.7736], ["O", 0.9317, 0.4314, 0.7988], ["O", 0.9239, 0.3281, 0.8626], ["O", 0.1002, 0.673, 0.8589], ["O", 0.511, 0.2364, 0.8603], ["O", 0.7841, 0.3564, 0.6988], ["O", 0.4541, 0.1708, 0.6947], ["O", 0.1608, 0.3435, 0.64], ["O", 0.4901, 0.9816, 0.6411], ["Al", 0.5429, 0.6571, 0.7177], ["Al", 0.8419, 0.1985, 0.8912], ["N", 0.89, 0.6936, 0.8051], ["Mg", 0.7057, 0.2241, 0.7723], ["Al", 0.857, 0.0153, 0.6609], ["O", 0.1731, 0.3477, 0.9618], ["O", 0.8348, 0.6722, 0.6413], ["Al", 0.0014, 0.8102, 0.9476], ["Mg", 0.8279, 0.493, 0.6634], ["Mg", 0.7008, 0.6959, 0.8142], ["Al", 0.6317, 0.4148, 0.8508], ["Mg", 0.5871, 0.1617, 0.666], ["O", 0.288, 0.3124, 0.6969], ["Al", 0.3923, 0.4917, 0.8296], ["Mg", 0.9931, 0.1411, 0.9431], ["O", 0.6654, 0.0654, 0.9078], ["Al", 0.0246, 0.7509, 0.8339], ["O", 0.322, 0.1701, 0.6419], ["Al", 0.2948, 0.1586, 0.6805], ["O", 0.1757, 0.129, 0.8597], ["O", 0.8244, 0.6604, 0.9653], ["O", 0.7165, 0.1548, 0.8161], ["O", 0.1985, 0.8709, 0.8186], ["Al", 0.8193, 0.7692, 0.7168], ["Al", 0.5896, 0.9242, 0.8791], ["Mg", 0.9533, 0.8724, 0.7784], ["Al", 0.4636, 0.8426, 0.6705], ["O", 0.9916, 0.4793, 0.6417], ["O", 0.2925, 0.323, 0.8124], ["Al", 0.1231, 0.2221, 0.7925], ["O", 0.4132, 0.1364, 0.7991], ["O", 0.1497, 0.4865, 0.6868], ["Mg", 0.3303, 0.4839, 0.6654], ["Al", 0.0059, 0.8457, 0.663], ["O", 0.7739, 0.0077, 0.8612], ["Al", 0.8208, 0.5136, 0.7917], ["O", 0.829, 0.3255, 0.9167], ["O", 0.6055, 0.0074, 0.6912], ["O", 0.8519, 0.8594, 0.6829], ["O", 0.3337, 0.683, 0.6413], ["O", 0.0155, 0.5029, 0.9654], ["Mg", 0.8541, 0.4931, 0.9414], ["Al", 0.7012, 0.1822, 0.9413], ["Mg", 0.9797, 0.5077, 0.8861], ["O", 0.3887, 0.2928, 0.7519], ["Mg", 0.6625, 0.6837, 0.6612], ["Mg", 0.2765, 0.8276, 0.7816], ["O", 0.6723, 0.3334, 0.6406], ["Al", 0.6661, 0.662, 0.9473], ["N", 0.299, 0.7963, 0.6976], ["O", 0.9515, 0.8213, 0.8649], ["N", 0.9894, 0.9674, 0.96], ["O", 0.691, 0.866, 0.6403], ["O", 0.6929, 0.8058, 0.7362], ["O", 0.4732, 0.9061, 0.8502], ["Mg", 0.7863, 0.1622, 0.7112], ["Al", 0.7906, 0.0321, 0.821], ["Mg", 0.3396, 0.1776, 0.8851], ["O", 0.1198, 0.0613, 0.7863], ["O", 0.987, 0.1685, 0.9013], ["O", 0.2635, 0.9395, 0.7466], ["O", 0.9668, 0.7938, 0.7377], ["N", 0.5061, 0.5083, 0.9617], ["O", 0.1649, 0.8347, 0.9649], ["Al", 0.2404, 0.6181, 0.7157], ["O", 0.1048, 0.6031, 0.7411], ["Al", 0.1417, 0.8383, 0.7147], ["O", 0.1387, 0.3252, 0.761], ["Mg", 0.515, 0.0951, 0.8322], ["Mg", 0.4747, 0.3548, 0.7917], ["Al", 0.6862, 0.9266, 0.7634], ["Mg", 0.4823, 0.5808, 0.8886], ["Mg", 0.329, 0.0122, 0.9449], ["O", 0.4918, 0.8479, 0.7677], ["O", 0.1398, 0.4925, 0.9092], ["O", 0.7914, 0.5121, 0.8707], ["O", 0.1328, 0.8173, 0.6398], ["Al", 0.8376, 0.6726, 0.8897], ["O", 0.6562, 0.8127, 0.9631], ["O", 0.3075, 0.5351, 0.8568], ["Al", 0.2816, 0.3605, 0.7345], ["O", 0.1496, 0.9757, 0.6893], ["O", 0.507, 0.7699, 0.9012], ["O", 0.8296, 0.1574, 0.9636], ["Al", 0.4145, 0.6602, 0.7748], ["O", 0.2929, 0.9957, 0.9045], ["O", 0.4978, 0.5847, 0.7972], ["N", 0.9731, 0.6885, 0.9166], ["O", 0.4999, 0.6974, 0.6834], ["Al", 0.8956, 0.3021, 0.8253], ["O", 0.5387, 0.154, 0.7475]]}, "definitions": "The barrier for holes is the channel's valence edge less the insulator's, and that for electrons is the insulator's conduction edge less the channel's. By our own rule, the glass's valence edge passes over one filled level for every 20 anions, which in oxides usually puts it 0.2 to 0.7 eV under the highest, and with nitrogen can put it further. Its conduction edge passes over up to as many empty levels that are spread over fewer than ten atoms.", "run_times": ["r²SCAN and HSE06 on the channel's crystal (8 atoms): 8 s on 16 vCPUs (Intel Xeon).", "melt, quench and vibrations of the glass with PET-MAD, 6 runs (127 atoms): 1,495 to 3,050 s each on 4 vCPUs (AMD EPYC, Intel Xeon).", "r²SCAN relaxation of the glass in the DFT code, 6 runs (127 atoms): 108 to 503 s each on 16 vCPUs (Intel Xeon).", "levels of the glass in the DFT code, once with HSE06 and twice with dielectric-dependent PBE0, 6 runs (127 atoms): 316 to 411 s each on 16 vCPUs (Intel Xeon).", "melt and quench of the insulator on the channel with PET-MAD, 10 runs (302 atoms): 860 to 1,791 s each on 16 vCPUs (AMD EPYC, Intel Xeon).", "r²SCAN relaxation of the stack in the DFT code, 10 runs (398 atoms): 168 to 480 s each on 16 vCPUs (Intel Xeon)."]}